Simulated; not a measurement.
{"formula": "C5H7N3O3", "space_group": "P2_1/c", "property": "Bader charges", "method": {"name": "r²SCAN+rVV10, with Bader's analysis of the density", "program": "our DFT code", "known_error": "In our tests on over 100 crystals, our DFT code's and VASP's mean charges of an element differed by 0.01 e in the median, and by about 0.3 e at most, in perchlorates, where our DFT code's match a calculation with all the electrons."}, "notes": ["Sites are numbered by element in the order of the structure's list, and are given only where an element's atoms differ by 0.05 e or more.", "A Bader charge is not an oxidation state: in a salt it's usually smaller, and in an alloy it also counts how the atoms share the space.", "Our own script averages the atoms' charges, and gives any maximum of the density on a bond between two like atoms of a non-metal or metalloid to those atoms.", "The remaining notes are on the crystal's structure and ground state.", "In a crystal of molecules, the gap in r²SCAN+rVV10 was typically 35 to 45% narrower than by G₀W₀ in our tests."], "values": {"mean_charges_e": {"C": 0.76, "H": 0.1, "O": -0.74, "N": -0.76}, "charges_of_unlike_sites_e": {"C1": 1.78, "C2": 0.31, "C3": 0.45, "C4": 0.86, "C5": 0.4, "H1": 0.08, "H2": 0.11, "H3": 0.08, "H4": 0.2, "H5": 0.08, "H6": 0.08, "H7": 0.06, "O1": -1.17, "O2": -0.5, "O3": -0.54, "N1": -1.31, "N2": -1.24, "N3": 0.27}, "mean_basin_volumes_Å3": {"C": 8.0, "H": 5.8, "O": 15.4, "N": 11.2}}, "structure": {"cell": {"a": 3.889, "b": 15.189, "c": 11.041, "beta": 100.38}, "sites": [["C", "4e", 0.0366, 0.1453, 0.1306], ["C", "4e", 0.0755, 0.0594, 0.3276], ["C", "4e", 0.1785, 0.7111, 0.2227], ["C", "4e", 0.2162, 0.7394, 0.829], ["C", "4e", 0.2288, 0.0985, 0.9543], ["H", "4e", -0.0291, 0.1013, 0.8963], ["H", "4e", 0.0389, 0.0756, 0.4203], ["H", "4e", 0.091, 0.5039, 0.2078], ["H", "4e", 0.2407, 0.7227, 0.1325], ["H", "4e", 0.3472, 0.0416, 0.3294], ["H", "4e", 0.3676, 0.1601, 0.9494], ["H", "4e", 0.378, 0.0438, 0.9276], ["O", "4e", 0.1946, 0.0814, 0.0807], ["O", "4e", 0.381, 0.6197, 0.9489], ["O", "4e", 0.4909, 0.1241, 0.735], ["N", "4e", 0.0155, 0.6363, 0.2504], ["N", "4e", 0.0805, 0.7199, 0.4203], ["N", "4e", 0.377, 0.6564, 0.8491]], "relaxed_in": "r²SCAN+rVV10", "starting_structure": "a measured one from the Crystallography Open Database"}, "ground_state": {"method": "r²SCAN+rVV10", "program": "our DFT code", "energy_above_hull_meV_per_atom": 405, "magnetic_order": "none"}, "notes_on_the_results": {"notes": ["The remaining notes are on the crystal's structure and ground state.", "Its volume ends 5% smaller than in the measured structure from which it began. The calculation leaves out thermal and zero-point expansion."]}, "run_times": {"this_property": ["Our DFT code, r²SCAN+rVV10 single point with Bader charges (72 atoms, 60 k-points): 59 s on 16 vCPUs (Intel Xeon)."]}}